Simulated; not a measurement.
{"formula": "Sr2Hf3O8", "space_group": "C2/m", "property": "point defect", "of": {"defect": "Sr on Hf's site", "site": ["Hf", "4h", 0, 0.2629, 0.5]}, "method": {"name": "HSE06 supercell at one k-point, with the atoms held where r²SCAN left them after a search in PBEsol, and corrected for its size", "program": "VASP 6.6.1, with our DFT code for the band gap and the permittivities, and pydefect 0.10.1 for the correction", "known_error": "This sort of defect wasn't checked systematically, but donors' levels deeper than 0.1 eV were 0.3 eV from measured ones on average, and anion vacancies' 0.5 eV; it binds localised holes less deeply than our study in r²SCAN, by up to 2 eV in the widest gaps."}, "notes": ["VASP then ran HSE06 on seven of the defect's structures and on the perfect cell, with the atoms held. Those are the states that were stable in r²SCAN or might become so, and the hybrid hasn't tested any other charge. The valence-band top is the perfect cell's highest level, moved by r²SCAN's step from its k-point to the true top, and the gap of 6.0 eV is HSE06's by our DFT code. These values leave out spin–orbit coupling, which hardly changes the ground state's gap.", "Each charge's spin was chosen at a k-point that splits degenerate levels, and in PBEsol unless another came close there, so a higher one may be the true one. Only the nearest neighbours are listed, so longer bonds may be left out.", "The remaining notes are on the crystal's structure and ground state.", "The gap in r²SCAN is typically 20 to 30% too narrow, by our tests."], "caution": "Some of these results are doubtful; see the notes after them.", "values": {"host_band_gap_eV": 5.95, "stable_charges": null, "transition_levels": [{"charges": "+4/+3", "above_valence_band_eV": null, "below_conduction_band_eV": null}, {"charges": "+3/+1", "above_valence_band_eV": null, "below_conduction_band_eV": null}, {"charges": "+1/-1", "above_valence_band_eV": null, "below_conduction_band_eV": null}, {"charges": "-1/-2", "above_valence_band_eV": 1.31, "below_conduction_band_eV": 4.64}]}, "structure": {"cell": {"a": 11.859, "b": 6.515, "c": 5.451, "beta": 110.71}, "sites": [["Sr", "4i", 0.2798, 0, 0.8409], ["Hf", "2a", 0, 0, 0], ["Hf", "4h", 0, 0.2629, 0.5], ["O", "4i", 0.0961, 0, 0.4071], ["O", "4i", 0.3969, 0, 0.5445], ["O", "8j", 0.1027, 0.2169, 0.8912]], "relaxed_in": "r²SCAN", "starting_structure": "a calculated one from the Alexandria database"}, "ground_state": {"method": "r²SCAN", "program": "our DFT code", "energy_above_hull_meV_per_atom": 69, "magnetic_order": "none"}, "notes_on_the_results": {"notes": ["Charges from +4 to −2 were calculated, in a supercell of 65 atoms whose images lie 9.9 Å apart. There, at one mean-value k-point, away from Γ, VASP relaxed 32 defect structures with PBEsol, and then, with r²SCAN, the best at each charge that the defect held. A relaxation stops, often at its first step in the second functional, once it is predicted to gain under 4 meV more in the first or 8 meV in the second, and that gain is counted. One that runs out of steps may have up to 50 meV left. The size correction (after Kumagai and Oba) uses a static permittivity of 9.4 to 17.6 by axis. Of two sites it is on the one that is lowest at a charge of −2, by 0.43 eV in PBEsol. Its other charges were started only there, and on another site its levels may differ.", "The study in r²SCAN has these doubts. At a charge of +1, but for the move of the valence-band top to HSE06's, holes are bound hardly more deeply than in the perfect crystal, if at all, and may lie on the host. So that charge isn't counted. The closed shell at a charge of +2 came out unstable beside a stable open one, from whose structure it wasn't started. So a lower form or spin of it may have been missed, and its energy and levels aren't settled. By this method a hole also traps itself in the perfect crystal, by 0.79 eV, so no more than the rest of its depth binds it to the defect. Whether a charge more positive than 0 is stable isn't known, since that turns on an energy that this method can't give. The hybrid ran only on its structures, so a level beside a charge of +2 and +1 isn't settled here either.", "As the Fermi level rises through the gap, the defect's charge seems to go from +4 to +3, then +1, then −1, then −2. (+4/+3) isn't settled, and came out 0.06 eV above the valence-band top and 5.90 eV below the conduction-band bottom. (+3/+1) isn't settled, and came out 0.54 eV above the valence-band top and 5.41 eV below the conduction-band bottom. It takes more than one electron at once (negative U), and there the charge +2 lies 1.05 eV higher. (+1/−1) isn't settled: at a charge of 0, a further hole may well be held like the one before it, but this method can't show by how much. Whatever that state's energy, the charges +1 and −1 cross 0.73 eV above the valence-band top and 5.23 eV below the conduction-band bottom, so the acceptor level is at least that deep. The charge of +1 may not be stable at all, since the state at a charge of 0 may lie lower. (−1/−2) lies 1.31 eV above the valence-band top and 4.64 eV below the conduction-band bottom.", "Counting from the valence-band top, the study from r²SCAN's energies, in the same gap, has (+4/+3) at 0.12 eV; (+3/+1) at 0.46 eV; (+1/−1) unsettled at 0.47 eV; (−1/−2) at 1.72 eV. That study's energy at a charge of −1 isn't plain r²SCAN's, whose self-interaction tends to spread a carrier. The trapped hole's energy is taken from its orbital, as calculated in the same structure without that carrier. Not all of that study's levels are settled.", "At a charge of −2, it has 6 O at 2.38 to 2.54 Å, where Hf had 6 O at 2.04 to 2.21 Å. At a charge of −1, with one unpaired electron and 81% of the atoms' spin on one O, it has 6 O at 2.37 to 2.53 Å, where Hf had 6 O at 2.04 to 2.21 Å. At a charge of +1, with one unpaired electron and 72% of the atoms' spin on one O, it has 6 O at 2.31 to 2.52 Å, where Hf had 6 O at 2.04 to 2.21 Å, and one O atom has moved 2.6 Å off its site, and two O have formed a bond of 1.49 Å. At a charge of +3, with one unpaired electron and 66% of the atoms' spin on one O, it has 6 O at 2.29 to 2.67 Å, where Hf had 6 O at 2.04 to 2.21 Å, and lies 0.3 Å off the site, and one O atom has moved 2.0 Å off its site, and two O have formed a bond of 1.48 Å. At a charge of +4, with two unpaired electrons and 70% of the atoms' spin on two O, it has 6 O at 2.39 to 2.69 Å, where Hf had 6 O at 2.04 to 2.21 Å, and one O atom has moved 2.0 Å off its site, and two O have formed a bond of 1.47 Å.", "At a charge of +3, HSE06 leaves a force of 1.2 eV/Å, net of any in the perfect cell, on an atom, so that state might gain up to some tenths of an eV by relaxing. With self-interaction taken out, the study in r²SCAN traps a hole 1.72 eV from the valence-band top, at a charge of −1. Methods can differ by half an eV or more on such a carrier, even on one structure.", "That near the valence-band top, and at so high a charge, (+4/+3) may not lie in the gap at all, given the error of the correction for the cell's size.", "HSE06 often makes so wide a gap too narrow, by a few tenths of an eV or, in the widest, by over 2 eV, so levels may lie further from one edge or both than is given, and one just inside the true gap may be missed."]}, "run_times": {"this_property": ["Our DFT code, r²SCAN single point (13 atoms, 48 k-points): 8 s on 4 vCPUs (Intel Xeon 6975P-C).", "Our DFT code, HSE06 single point with band energies (13 atoms, 30 k-points, bands at 5 k-points): 40 s on 16 vCPUs (AMD EPYC).", "Our DFT code, r²SCAN single point with band energies (13 atoms, 135 k-points, bands at 4 k-points): 20 s on 4 vCPUs (Intel Xeon 6975P-C).", "Our DFT code, r²SCAN DFPT Γ-point phonons, permittivity and Born charges with their ground state (13 atoms, 48 k-points, further k-points of its own for the field's response): 5 s on one H100 GPU.", "pydefect, finite-size charge corrections, 48 runs: 1 to 4 s each on 4 vCPUs, summing to 1.9 min.", "Its runs, timed or not, include those on the perfect crystal, and the semilocal search for the defect's structures."]}}